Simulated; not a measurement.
{"formula": "CsTi3Si2O(PO4)6", "space_group": "C2/c", "property": "orbital make-up of the electronic states", "method": {"name": "r²SCAN+U (U = 1.4 eV on Ti), with Löwdin's projections of the states", "program": "our DFT code", "known_error": "In our tests on eleven compounds of Cr to Ni, VASP's U, which acts on other orbitals than our DFT code's, gave the d states 1 to 9 points more of the valence edge, in one made the lowest empty state another band's, and moved the d states' centre up by up to 0.4 eV and the anion's p down by up to 0.6 in the five where those were compared, while another choice of orbitals often changes a share by 10 to 60% of itself."}, "notes": ["Our DFT code projects the states on free atoms' orbitals, made orthogonal by Löwdin's method, and our own script averages over energy, so counts and shares are approximate.", "A shell's centre is the mean energy of the middle 80% of its filled states, over all its element's atoms, and its marks are the means around their 10% and 90% points. Its count includes its share of the bonds, so a formally empty shell has one too.", "Energies are from the valence-band top, and states are counted down to −12 eV, or −17 for Cs 5p. A shell may have gaps between its marks, so its centre is a mean and needn't be a level. Weight in a distant band can pull a mark far out, and the centre too.", "The U lowers the filled states of the shell that it acts on and raises the empty ones, so these figures depend on its size.", "The shares of the highest filled and the lowest empty state are means over any states that are degenerate with them. Those within 0.3 eV can differ, since a flatter band nearby can outweigh that state.", "The rest of the states lies in shells that aren't named, such as most elements' outer s, or in no orbital, as between the atoms. Most metals' empty p shells aren't projected on, so their neighbours' counts and shares take in part of that weight.", "The empty d shell of Cs isn't projected on, so the other atoms' shares take in part of that weight.", "These states are calculated without spin–orbit coupling, which would split Cs 5p.", "The remaining notes are on the crystal's structure and ground state.", "r²SCAN+U can choose the wrong magnetic order, or give one to a crystal that really has none.", "A U can give moments to a compound with one d electron that really has none, as it does the metal SrVO₃, and VO₂, whose ions really pair.", "With a U, an order of the d orbitals can distort a crystal far more than it really does."], "caution": "Some of these results are doubtful; see the notes after them.", "structure": {"cell": {"a": 8.218, "b": 14.246, "c": 17.65, "beta": 90.5}, "sites": [["Cs", "4e", 0, 0.3358, 0.25], ["Ti", "4e", 0, 0.6657, 0.25], ["Ti", "8f", 0.0004, 0.3332, 0.4808], ["Si", "8f", 0.0014, 0.0002, 0.5898], ["P", "8f", 0.1424, 0.4757, 0.6086], ["P", "8f", 0.1447, 0.1919, 0.6088], ["P", "8f", 0.2173, 0.1673, 0.1083], ["O", "4a", 0, 0, 0], ["O", "8f", 0.026, 0.2224, 0.5463], ["O", "8f", 0.0384, 0.4411, 0.0826], ["O", "8f", 0.0683, 0.0991, 0.122], ["O", "8f", 0.0861, 0.4412, 0.6841], ["O", "8f", 0.1177, 0.0829, 0.6218], ["O", "8f", 0.1213, 0.2377, 0.6841], ["O", "8f", 0.1445, 0.2612, 0.0839], ["O", "8f", 0.1542, 0.4014, 0.5464], ["O", "8f", 0.1789, 0.298, 0.417], ["O", "8f", 0.1791, 0.3758, 0.9539], ["O", "8f", 0.1801, 0.0163, 0.878], ["O", "8f", 0.1988, 0.3229, 0.8161]], "relaxed_in": "r²SCAN+U (U = 1.4 eV on Ti)", "starting_structure": "a measured one from the Crystallography Open Database"}, "values": {"filled_shells": {"Cs 5p": {"electrons_per_atom": 6.0, "centre_eV": -8.58, "lower_mark_eV": -8.9, "upper_mark_eV": -7.9}, "Ti 3d": {"electrons_per_atom": 1.9, "centre_eV": -5.81, "lower_mark_eV": -9.4, "upper_mark_eV": -0.7}, "Si 3p": {"electrons_per_atom": 0.9, "centre_eV": -8.95, "lower_mark_eV": -11.5, "upper_mark_eV": -5.7}, "P 3p": {"electrons_per_atom": 1.0, "centre_eV": -7.98, "lower_mark_eV": -9.8, "upper_mark_eV": -5.0}, "O 2p": {"electrons_per_atom": 4.9, "centre_eV": -5.74, "lower_mark_eV": -9.4, "upper_mark_eV": -3.4}}, "shares_within_0.3_eV_of_the_valence_band_top_percent": {"Ti 3d": 83, "O 2p": 13, "P 3p": 2, "the rest": 3}, "shares_within_0.3_eV_of_the_conduction_band_bottom_percent": {"Ti 3d": 82, "O 2p": 13, "P 3p": 2, "the rest": 3}, "shares_of_the_highest_filled_state_percent": {"Ti 3d": 82, "O 2p": 14, "P 3p": 2, "the rest": 3}, "shares_of_the_lowest_empty_state_percent": {"Ti 3d": 83, "O 2p": 9, "P 3p": 3, "the rest": 4}, "other_spins_edge_below_the_valence_band_top_eV": 2.92, "other_spins_edge_above_the_conduction_band_bottom_eV": 0.02, "top_and_bottom_have_opposite_spins": false}, "ground_state": {"method": "r²SCAN+U", "program": "our DFT code", "energy_above_hull_meV_per_atom": 0, "magnetic_order": "ferromagnetic", "kind_of_order_is_decided_in_this_method": false}, "notes_on_the_results": {"notes": ["What a shell has below the lowest energy that is counted, as in the 2s bands of N, O and F, is left out, so its count can be short. That limit may run through a band here, so the marks and centres of Si 3p may depend on it.", "The highest energy at which Cs 5p holds most of the states is −8.62 eV, with no empty range between that and the next filled states.", "The remaining notes are on the crystal's structure and ground state.", "The crystal's relaxation began in space group P-31c with 74 atoms in the primitive cell, and didn't keep that symmetry.", "The magnetic order is undecided, since the lowest states are too close to rank with confidence.", "The electrons with a U may settle in several states, and this is the lowest that a search found in this cell."]}, "run_times": {"this_property": ["Our DFT code, r²SCAN+U single point with density of states (148 atoms, 36 k-points, 140-point k-mesh for the density of states, spin-polarised): 92 min on 32 vCPUs (Intel Xeon)."]}}